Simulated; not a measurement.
{"formula": "ScTi5Ir6", "space_group": "Immm", "property": "optical response and colour of a metal", "method": {"name": "r²SCAN", "program": "dft", "known_error": "In our tests on 21 metals, its reflectance near 633 nm missed the measured one by 4 percentage points in the median, but by 19 to 28 in copper, TiN and AuAl₂, and in an earlier test by 38 in VN."}, "notes": ["The spectrum is that of independent particles, without local fields or spin–orbit coupling. The free electrons' damping isn't calculated, but taken as 0.1 eV. The transitions between bands are smeared by 0.1 eV, and their lifetimes, which would smooth peaks and dips, are left out.", "A reflectance is a flat surface's at normal incidence, and the colour is that of its mirror reflection in daylight. They and ε are means over polarisations. The film is free-standing and has that mean ε, and the sunlight is AM1.5G. The sphere is far smaller than the wavelength, and a value for a range is a mean over photon energy.", "The lowest plasmon is taken as the first energy at which ε₁ rises through zero with an ε₂ under 2, or under 5 if that zero is sharp. The strongest peak of energy loss can lie far higher. Over 8 eV ε₁ often grazes zero, so the plasmon can be many eV wide, and another zero could have counted. Its energy hasn't been tested against measurement."], "structure": {"cell": {"a": 4.228, "b": 6.918, "c": 12.44}, "sites": [["Sc", "2a", 0, 0, 0], ["Ti", "2d", 0.5, 0, 0.5], ["Ti", "4i", 0, 0, 0.321], ["Ti", "4j", 0.5, 0, 0.1554], ["Ir", "4h", 0, 0.2215, 0.5], ["Ir", "8l", 0, 0.2687, 0.1691]], "relaxed_in": "r²SCAN", "starting_structure": "a calculated one from the Alexandria database"}, "values": {"unscreened_plasma_energy_of_free_electrons_eV": 4.13, "least_unscreened_plasma_energy_over_polarisations_eV": 3.72, "polarisation_of_plasmon_and_onset": "along b", "lowest_plasmon_eV": 13.24, "interband_onset_eV": null, "reflectance_percent": {"450 nm": 55, "550 nm": 56, "633 nm": 56, "650 nm": 56}, "permittivity_at_633_nm": {"ε1": 15, "ε2": 31}, "interband_ε2": {"0.5 eV": 20, "0.75 eV": 20, "1 eV": 23, "1.25 eV": 25, "1.5 eV": 25, "2 eV": 32, "3 eV": 23, "5 eV": 14}, "colour_CIELAB": {"L*": 80, "a*": 0, "b*": 1, "C*": 1}, "sunlight_absorbed_by_an_opaque_piece_percent": 44, "daylight_through_a_10_nm_film_percent": 13, "width_of_hyperbolic_range_eV": 0.0, "absorption_of_a_small_sphere_in_water_um2_per_um3": {"400 to 700 nm": 8.6, "700 to 1350 nm": 3.5}, "mean_interband_ε2_from_800_to_2500_nm": 22}, "ground_state": {"method": "r²SCAN", "program": "dft", "energy_above_hull_meV_per_atom": 29, "magnetic_order": "none"}, "notes_on_the_results": {"notes": ["The free electrons' plasma energy is 4.13 eV (3.7 along a, 4.8 along b and 3.8 along c). The plasmon is given for light polarised along b, where the crystal conducts best. That polarisation's ε₁ first rises through zero at 0.88 eV, but with an ε₂ of 26 that is too damped to count as a plasmon. The lowest zero that is sharp, or has little loss, is the plasmon at 13.24 eV.", "Up to 8 eV, the mean ε₂ of the transitions between bands has a local peak of 32 at 2.1 eV. For light polarised along b, the ε₂ of the transitions between bands is already over 1 at 0.3 eV, the lowest energy that is looked at, so no onset is given. A clear window, in which it stays under 1 just above the plasmon, is looked for only where the plasmon lies under 5 eV.", "At 633 nm, depending on the polarisation, it reflects 58% along a, 53% along b and 58% along c, a contrast of 5 points.", "The absorption of a small sphere of it in water has no strong, clear peak between 0.5 and 5 eV, but rises to 36 μm² per μm³ by 5 eV. The sphere's plasmon needs ε₁ near −3.5 and a small ε₂.", "From 2.73 eV to 3.96 eV, ε₁ is negative for one polarisation and positive for another, and that is the widest of several such stretches. But to count as hyperbolic it has to be larger in size than ε₂ in both, and no such range is 0.05 eV wide. Within that stretch it comes nearest at 3.65 eV, where ε is −1.4 + 20i along a, 4.3 + 25i along b and −3.3 + 19i along c."]}, "run_times": {"this_property": ["r²SCAN single point with independent-particle optics (12 atoms, 320 k-points, 160-point k-mesh for the optics, 205 bands, k·p interpolation between the k-points): 3.2 min on 4 vCPUs (AMD EPYC)."]}}